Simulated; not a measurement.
{"material": "amorphous Zr₄₃Hf₃₆Mg₂₁ oxide", "family": "amorphous high-κ oxides", "design": {"base": "Zr", "second": "Hf", "second_percent": 36, "third": "Mg", "third_percent": 21, "fourth": null, "fourth_percent": 0, "nitrogen": 0}, "nominal_atomic_percent": {"Hf": 12.9, "Mg": 7.53, "O": 64.16, "Zr": 15.41}, "method": "One cell of this glass, which learned potentials quenched from the melt and DFT then relaxed. One cell's values scatter about the glass's. Springs kept the hot anions from pairing. So fast a quench leaves more disorder than a real glass has, and the composition may really crystallise or unmix. VASP then calculated the cells in r²SCAN+rVV10 at one k-point, without spin. A cell counts as relaxed if no force is over 0.15 eV/Å. A learned potential proposes how the ions follow a strain or a field, and directions in which it slides are pinned. That can leave one cell's modulus a fifth too high. The moduli are Voigt's averages, an upper bound. Neighbours are counted within 1.32 times the cation's usual distance to its three nearest anions, and their means are over the cations. The mean bond length averages each kind of bond's median. The formation energy is from the elements' crystals and molecules, whose runs had their own cutoff and k-meshes, with no correction. The electrons' responses are plain r²SCAN's. The spectrum is of independent electrons on a finer mesh, with the empty bands raised by HSE06's shift. Tauc's line is fitted where α is 30,000 to 200,000 per cm, and no gap is given where it ends well below the cells' lowest transitions. The index is at 633 nm, from ε∞ in a finite field, with that spectrum's dispersion.", "check_against_measurements": {"summary": "Against measurements on dense films and bulk glasses of oxides and oxynitrides, this method's mean error, and its root-mean-square error in a change, were: density 1% low and 5% (45 cases); Young's modulus 18% low and 21% (29 cases); index 1% high and 3% (34 cases); dielectric constant κ 3% low and 37% (76 cases); Tauc gap 13% low and 23% (31 cases, and 1 with no value). Over amorphous materials of all sorts, they were 1% high and 2% for 50 bond lengths, and 1% high and 13% for 53 coordination numbers. No formation energy or thermal conductivity was compared.", "properties": {"density": {"bar": "met", "least_change_taken_as_resolved": "12%"}, "Young's modulus": {"bar": "missed, with an error in a change of 21% (23% among films), against a bar of 11% and 64% for predicting no change", "least_change_taken_as_resolved": "26%"}, "refractive index": {"bar": "missed, with an error in a change of 4.1% among films, against a bar of 3.5% and 19% for predicting no change", "least_change_taken_as_resolved": "7%"}, "dielectric constant κ": {"bar": "missed, with an error in a change of 37% (45% among films), against a bar of 15% and 90% for predicting no change", "least_change_taken_as_resolved": "57%"}, "Tauc gap": {"bar": "missed, with an error in a change of 23%, against a bar of 9% and 39% for predicting no change", "least_change_taken_as_resolved": "26%"}, "mean bond length": {"bar": "missed, with an error in a change of 2.7% among films, against a bar of 2% and 22% for predicting no change", "least_change_taken_as_resolved": "4%"}, "mean coordination number": {"bar": "missed, with an error in a change of 13% (15% among films), against a bar of 10% and 69% for predicting no change", "least_change_taken_as_resolved": "17%"}}}, "known_limit": "In the comparison with measurements, five of nine films with much La or Zr had a calculated κ of 1.6 to 1.8 times the measured one, though two of LaLuO₃ had a third too little. So a rise in κ that comes from adding either may not be real.", "atoms_in_the_cell": {"Hf": 13, "Mg": 7, "O": 65, "Zr": 16}, "density_g_per_cm3": 6.638, "youngs_modulus_gpa": 139.789, "mean_coordination": 6.111, "mean_bond_length_angstrom": 2.101, "formation_energy_ev_per_atom": -3.564, "static_dielectric_constant": 19.396, "refractive_index": 2.077, "tauc_gap_ev": 5.371, "bulk_modulus_gpa": 112.937, "shear_modulus_gpa": 54.027, "electronic_dielectric_constant": 4.181, "hse06_gap_between_levels_at_gamma_ev": 5.166, "failures": [], "structure_from_the_learned_potential": {"cubic_cell_side_angstrom": 10.805, "positions_angstrom": {"Hf": [[0.923, 2.255, 0.925], [3.638, 2.285, 2.889], [0.127, 6.377, 6.78], [5.192, 7.845, 2.52], [1.341, 4.379, 3.88], [9.06, 3.249, 3.528], [4.35, 5.672, 4.931], [6.894, 1.389, 9.891], [8.782, 8.104, 3.615], [8.836, 8.911, 8.681], [3.336, 9.89, 3.885], [6.577, 9.392, 6.095], [2.653, 5.789, 0.635]], "Mg": [[9.09, 0.757, 1.704], [7.544, 9.344, 0.776], [0.799, 9.415, 6.564], [9.929, 3.495, 6.729], [0.285, 4.479, 9.649], [10.567, 5.773, 1.471], [4.178, 2.927, 10.552]], "O": [[8.335, 2.791, 5.595], [4.556, 6.565, 1.055], [3.986, 4.96, 9.978], [10.135, 8.602, 10.48], [1.371, 7.392, 0.656], [4.245, 7.797, 8.94], [8.18, 9.62, 4.752], [3.397, 4.035, 4.274], [4.115, 3.792, 1.588], [3.669, 5.875, 6.883], [5.577, 2.323, 3.81], [1.905, 5.907, 2.639], [6.653, 0.658, 5.464], [1.712, 7.81, 7.522], [0.044, 0.039, 5.305], [1.746, 5.995, 9.506], [6.831, 5.693, 8.596], [2.886, 1.537, 0.851], [5.973, 4.668, 5.832], [5.48, 8.945, 0.533], [5.597, 5.927, 3.341], [8.477, 1.196, 3.594], [9.916, 2.515, 1.854], [8.419, 10.767, 9.868], [4.844, 9.925, 7.111], [8.146, 10.416, 7.269], [6.162, 1.872, 7.953], [1.65, 2.695, 2.82], [2.787, 0.953, 4.361], [10.22, 1.633, 7.197], [10.663, 7.892, 5.353], [10.273, 4.821, 3.22], [7.449, 8.191, 9.937], [1.409, 9.448, 3.118], [1.506, 5.885, 5.265], [2.178, 9.629, 10.439], [3.562, 9.002, 2.074], [10.715, 9.933, 8.353], [0.016, 0.419, 0.551], [2.182, 0.487, 7.32], [4.524, 0.48, 2.399], [3.616, 7.417, 4.038], [9.201, 5.298, 6.777], [8.505, 2.582, 9.321], [7.108, 0.566, 1.261], [7.675, 8.018, 7.203], [3.286, 2.77, 8.775], [0.302, 3.091, 5.15], [7.515, 3.894, 2.637], [5.443, 9.558, 4.091], [8.011, 6.665, 4.699], [9.235, 9.65, 2.066], [6.305, 3.158, 10.75], [2.513, 9.08, 5.532], [1.235, 4.321, 0.648], [4.154, 2.238, 6.293], [4.886, 0.71, 9.908], [10.484, 7.474, 2.628], [10.148, 7.347, 8.326], [0.818, 4.532, 7.664], [7.184, 8.121, 2.39], [9.54, 5.177, 10.573], [5.501, 7.477, 6.014], [6.896, 5.741, 0.442], [0.465, 2.492, 9.751]], "Zr": [[1.389, 7.539, 3.933], [8.884, 0.679, 5.696], [6.443, 0.548, 3.299], [6.08, 2.596, 5.967], [4.071, 1.071, 7.894], [7.816, 4.52, 9.896], [2.894, 4.711, 8.306], [5.935, 4.672, 1.802], [7.34, 6.142, 6.483], [5.752, 7.139, 10.079], [1.365, 1.4, 5.773], [3.767, 8.082, 7.042], [0.264, 9.242, 1.352], [10.134, 0.985, 9.128], [3.84, 10.315, 0.514], [1.057, 8.076, 9.49]]}}, "structure_relaxed_by_dft": {"cubic_cell_side_angstrom": 10.767, "positions_angstrom": {"Hf": [[0.923, 2.251, 0.916], [3.622, 2.274, 2.889], [0.126, 6.348, 6.747], [5.198, 7.831, 2.521], [1.335, 4.362, 3.849], [9.051, 3.252, 3.545], [4.32, 5.656, 4.901], [6.871, 1.369, 9.851], [8.786, 8.092, 3.61], [8.797, 8.858, 8.655], [3.33, 9.861, 3.875], [6.547, 9.356, 6.073], [2.67, 5.752, 0.638]], "Mg": [[9.063, 0.77, 1.708], [7.54, 9.302, 0.765], [0.788, 9.386, 6.54], [9.888, 3.479, 6.728], [0.305, 4.464, 9.608], [10.525, 5.768, 1.427], [4.18, 2.915, 10.52]], "O": [[8.284, 2.79, 5.6], [4.549, 6.547, 1.054], [4.023, 4.959, 9.922], [10.085, 8.546, 10.455], [1.362, 7.341, 0.653], [4.184, 7.802, 8.928], [8.139, 9.599, 4.731], [3.383, 4.006, 4.256], [4.071, 3.802, 1.577], [3.645, 5.869, 6.844], [5.562, 2.328, 3.786], [1.951, 5.888, 2.637], [6.611, 0.656, 5.442], [1.686, 7.765, 7.486], [0.037, 0.033, 5.274], [1.762, 5.947, 9.466], [6.785, 5.664, 8.554], [2.885, 1.527, 0.852], [5.928, 4.662, 5.8], [5.476, 8.911, 0.547], [5.574, 5.92, 3.328], [8.455, 1.205, 3.593], [9.887, 2.517, 1.857], [8.38, 10.699, 9.838], [4.82, 9.897, 7.083], [8.095, 10.389, 7.257], [6.139, 1.879, 7.923], [1.634, 2.667, 2.812], [2.78, 0.958, 4.359], [10.204, 1.619, 7.168], [10.609, 7.866, 5.327], [10.25, 4.828, 3.176], [7.408, 8.142, 9.895], [1.411, 9.428, 3.111], [1.506, 5.862, 5.238], [2.124, 9.601, 10.439], [3.543, 8.963, 2.062], [10.673, 9.878, 8.322], [0.001, 0.428, 0.53], [2.158, 0.472, 7.302], [4.51, 0.465, 2.4], [3.602, 7.425, 4.042], [9.163, 5.274, 6.75], [8.487, 2.557, 9.288], [7.087, 0.573, 1.259], [7.655, 7.988, 7.169], [3.263, 2.747, 8.776], [0.249, 3.086, 5.103], [7.5, 3.905, 2.652], [5.437, 9.507, 4.072], [7.988, 6.647, 4.672], [9.223, 9.636, 2.078], [6.289, 3.136, 10.73], [2.49, 9.066, 5.522], [1.226, 4.307, 0.655], [4.111, 2.261, 6.284], [4.88, 0.691, 9.868], [10.47, 7.452, 2.606], [10.112, 7.294, 8.31], [0.829, 4.506, 7.615], [7.189, 8.088, 2.377], [9.514, 5.157, 10.513], [5.483, 7.455, 5.995], [6.882, 5.715, 0.436], [0.47, 2.493, 9.707]], "Zr": [[1.389, 7.511, 3.914], [8.843, 0.678, 5.687], [6.434, 0.538, 3.284], [6.05, 2.599, 5.936], [4.051, 1.067, 7.868], [7.792, 4.497, 9.847], [2.905, 4.678, 8.259], [5.922, 4.647, 1.796], [7.303, 6.119, 6.449], [5.707, 7.095, 10.04], [1.338, 1.405, 5.763], [3.737, 8.059, 7.011], [0.284, 9.216, 1.335], [10.105, 0.971, 9.109], [3.823, 10.271, 0.519], [1.05, 8.024, 9.459]]}}, "run_times": ["melt and quench on the learned potential PET-MAD-S 1.6 (with VASP's single points, to correct its pressure), 6 runs (98 to 103 atoms): 4,504 to 8,647 s each on 4 vCPUs (AMD EPYC, Intel Xeon).", "r²SCAN+rVV10 relaxation in VASP, 6 runs (98 to 103 atoms): 249 to 519 s each on 16 vCPUs (AMD EPYC, Intel Xeon).", "r²SCAN response to a field in VASP, 4 runs (98 to 103 atoms): 863 to 1,608 s each on 16 vCPUs (AMD EPYC, Intel Xeon).", "r²SCAN+rVV10 force constants in VASP, 4 runs (98 to 103 atoms): 374 to 962 s each on 16 vCPUs (AMD EPYC, Intel Xeon).", "r²SCAN+rVV10 elastic constants in VASP, 4 runs (98 to 103 atoms): 916 to 1,345 s each on 16 vCPUs (AMD EPYC, Intel Xeon).", "HSE06 levels in VASP, 4 runs (98 to 103 atoms): 202 to 348 s each on 16 vCPUs (AMD EPYC, Intel Xeon).", "r²SCAN optical spectrum in VASP, 4 runs (98 to 103 atoms): 494 to 888 s each on 16 vCPUs (AMD EPYC, Intel Xeon).", "r²SCAN+rVV10 elastic constants in VASP, with no result, 2 runs: 962 to 1,221 s each on 16 vCPUs (AMD EPYC)."]}